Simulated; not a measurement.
{"formula": "MgTiAu6", "space_group": "C2/m", "property": "band gap", "method": {"name": "HSE06, without phonons or spin–orbit coupling", "program": "dft", "known_error": "In our tests HSE06 closed several narrow gaps, of up to 0.3 eV, and an optical one of 0.75 eV. A zero can also be false where the real crystal has a lower symmetry."}, "caution": "The crystal's structure or ground state is in some doubt; see the notes after the results.", "structure": {"cell": {"a": 9.068, "b": 4.108, "c": 8.23, "beta": 116.85}, "sites": [["Mg", "2a", 0, 0, 0], ["Ti", "2c", 0, 0, 0.5], ["Au", "4i", 0.2494, 0, 0.8712], ["Au", "4i", 0.251, 0, 0.3795], ["Au", "4i", 0.4969, 0, 0.2526]], "relaxed_in": "r²SCAN", "starting_structure": "a calculated one from the Alexandria database"}, "values": {"band_gap_eV": 0.0, "sizes_of_the_largest_moments_within_atomic_spheres_μB": {"Ti": 0.86}}, "ground_state": {"method": "r²SCAN", "program": "dft", "energy_above_hull_meV_per_atom": 33, "band_gap_eV": 0.0, "band_gap_with_spin_orbit_eV": 0.0, "magnetic_order": "antiferromagnetic", "kind_of_order_is_decided_in_this_method": false}, "notes_on_the_results": {"notes": ["The remaining notes are on the crystal's structure and ground state.", "The magnetic order is undecided, since the lowest states are too close to rank with confidence. Only some starts reach its moments, and DFT often gives such a metal moments that the real one lacks, so this one's may not be real.", "Spin–orbit coupling takes the ground state's largest spin moment from 0.45 to 0.25 μB."]}, "run_times": {"this_property": ["HSE06 single point with band energies (16 atoms, 72 k-points, bands at 13 k-points, spin-polarised): 2.5 min on 32 vCPUs (AMD EPYC).", "HSE06 single point (16 atoms, 72 k-points, spin-polarised): 70 s on 32 vCPUs (AMD EPYC).", "Together these used 2.0 vCPU-hours."]}}